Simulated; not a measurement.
{"formula": "Ba3CoO5", "space_group": "I4/mcm", "property": "orbital make-up of the electronic states", "method": {"name": "r²SCAN+U (U = 2.3 eV on Co), with Löwdin's projections of the states", "program": "our DFT code", "known_error": "In our tests on eleven compounds of Cr to Ni, VASP's U, which acts on other orbitals than our DFT code's, gave the d states 1 to 9 points more of the valence edge, in one made the lowest empty state another band's, and moved the d states' centre up by up to 0.4 eV and the anion's p down by up to 0.6 in the five where those were compared, while another choice of orbitals often changes a share by 10 to 60% of itself."}, "notes": ["Our DFT code projects the states on free atoms' orbitals, made orthogonal by Löwdin's method, and our own script averages over energy, so counts and shares are approximate.", "A shell's centre is the mean energy of the middle 80% of its filled states, over all its element's atoms, and its marks are the means around their 10% and 90% points. Its count includes its share of the bonds, so a formally empty shell has one too.", "What a shell has below the lowest energy that is counted, as in the 2s bands of N, O and F, is left out, so its count can be short.", "Energies are from the valence-band top, and states are counted down to −12 eV, or −17 for Ba 5p. A shell may have gaps between its marks, so its centre is a mean and needn't be a level. Weight in a distant band can pull a mark far out, and the centre too.", "The U lowers the filled states of the shell that it acts on and raises the empty ones, so these figures depend on its size.", "The shares of the highest filled and the lowest empty state are means over any states that are degenerate with them. Those within 0.3 eV can differ, since a flatter band nearby can outweigh that state.", "The rest of the states lies in shells that aren't named, such as most elements' outer s, or in no orbital, as between the atoms. Most metals' empty p shells aren't projected on, so their neighbours' counts and shares take in part of that weight.", "The empty d shell of Ba is projected on for the shares, and not for the counts.", "The d shell of Ba is wide enough to take in part of the neighbours' states, so its weight in the filled states can be too high.", "These states are calculated without spin–orbit coupling, which would split Ba 5p.", "The remaining notes are on the crystal's structure and ground state.", "In our tests on oxides, the gap in r²SCAN with a U missed measured ones by 0.5 eV on average, and was about as often too wide as too narrow.", "r²SCAN+U can choose the wrong magnetic order, or give one to a crystal that really has none."], "values": {"filled_shells": {"Ba 5p": {"electrons_per_atom": 5.9, "centre_eV": -11.47, "lower_mark_eV": -12.0, "upper_mark_eV": -10.4}, "Co 3d": {"electrons_per_atom": 6.7, "centre_eV": -5.77, "lower_mark_eV": -7.2, "upper_mark_eV": -2.1}, "O 2p": {"electrons_per_atom": 5.2, "centre_eV": -2.33, "lower_mark_eV": -4.6, "upper_mark_eV": -0.6}}, "shares_within_0.3_eV_of_the_valence_band_top_percent": {"O 2p": 87, "Ba 5d": 6, "Co 3d": 1, "the rest": 7}, "shares_within_0.3_eV_of_the_conduction_band_bottom_percent": {"Co 3d": 67, "O 2p": 28, "Ba 5d": 4, "the rest": 2}, "shares_of_the_highest_filled_state_percent": {"O 2p": 89, "Ba 5d": 3, "the rest": 7}, "shares_of_the_lowest_empty_state_percent": {"Co 3d": 73, "O 2p": 19, "Ba 5d": 6, "the rest": 2}}, "structure": {"cell": {"a": 7.282, "c": 11.655}, "sites": [["Ba", "4a", 0, 0, 0.25], ["Ba", "8h", 0.1763, 0.6763, 0], ["Co", "4b", 0, 0.5, 0.25], ["O", "4c", 0, 0, 0], ["O", "16l", 0.1382, 0.6382, 0.3434]], "relaxed_in": "r²SCAN+U (U = 2.3 eV on Co)", "starting_structure": "a calculated one from the Materials Project"}, "ground_state": {"method": "r²SCAN+U", "program": "our DFT code", "energy_above_hull_meV_per_atom": 0, "magnetic_order": "antiferromagnetic"}, "notes_on_the_results": {"notes": ["The highest energy at which Ba 5p holds most of the states is −10.69 eV, and the next band begins 3.40 eV above that."]}, "run_times": {"this_property": ["Our DFT code, r²SCAN+U single point with density of states, 2 runs (36 atoms, 48 k-points, 320-point k-mesh for the density of states, spin-polarised): 87 to 95 s each on 16 vCPUs (AMD EPYC).", "Of these, the runs added for the analysis of the shells (methods run: r²SCAN+U) used 25 vCPU-minutes.", "Of these, the runs added for the analysis of the band edges (methods run: r²SCAN+U) used 23 vCPU-minutes.", "A calculation may also rest on runs that weren't added for it."]}}